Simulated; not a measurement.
{"formula": "KSrHgSb", "space_group": "F-43m", "property": "orbital make-up of the electronic states", "method": {"name": "r²SCAN+rVV10, with Löwdin's projections of the states", "program": "our DFT code", "known_error": "In our tests on 61 crystals, our DFT code and VASP agreed within 0.05 eV on a centre and 1 point on a share nine times in ten, but another choice of orbitals often changes a share by 10 to 60% of itself, and typically moves a centre by 0.1 eV, or by 0.3 for an early metal's d and 0.7 for a metal's p."}, "notes": ["Our DFT code projects the states on free atoms' orbitals, made orthogonal by Löwdin's method, and our own script averages over energy, so counts and shares are approximate.", "A shell's centre is the mean energy of the middle 80% of its filled states, over all its element's atoms, and its marks are the means around their 10% and 90% points. Its count includes its share of the bonds, so a formally empty shell has one too.", "Energies are from the valence-band top, and states are counted down to −17 eV. A shell may have gaps between its marks, so its centre is a mean and needn't be a level. Weight in a distant band can pull a mark far out, and the centre too.", "The shares of the highest filled and the lowest empty state are means over any states that are degenerate with them. Those within 0.3 eV can differ, since a flatter band nearby can outweigh that state.", "The empty d shell of Sr is projected on for the shares, and not for the counts.", "The d shell of Sr is wide enough to take in part of the neighbours' states, so its weight in the filled states can be too high.", "These states are calculated without spin–orbit coupling, which would split Hg 5d and Sb 5p.", "The remaining notes are on the crystal's structure and ground state.", "The gap in r²SCAN+rVV10 is typically 20 to 30% too narrow, by our tests.", "With spin–orbit coupling a gap in r²SCAN+rVV10 is usually too narrow, so it needn't be nearer the real one than the gap without."], "caution": "Some of these results are doubtful; see the notes after them.", "values": {"filled_shells": {"K 3p": {"electrons_per_atom": 6.0, "centre_eV": -14.28, "lower_mark_eV": -14.3, "upper_mark_eV": -14.3}, "Hg 5d": {"electrons_per_atom": 10.0, "centre_eV": -7.11, "lower_mark_eV": -7.1, "upper_mark_eV": -7.0}, "Sb 5s": {"electrons_per_atom": 1.8, "centre_eV": -8.04, "lower_mark_eV": -8.2, "upper_mark_eV": -6.8}, "Sb 5p": {"electrons_per_atom": 4.8, "centre_eV": -0.97, "lower_mark_eV": -2.1, "upper_mark_eV": -0.4}}, "shares_within_0.3_eV_of_the_valence_band_top_percent": {"Sb 5p": 65, "Sr 4d": 9, "the rest": 25}, "shares_within_0.3_eV_of_the_conduction_band_bottom_percent": {"Sr 4d": 42, "Sb 5p": 5, "Sb 5s": 5, "the rest": 47}, "shares_of_the_highest_filled_state_percent": {"Sb 5p": 65, "Sr 4d": 3, "the rest": 31}, "shares_of_the_lowest_empty_state_percent": {"Sr 4d": 53, "Sb 5s": 11, "the rest": 36}}, "structure": {"cell": {"a": 8.031}, "sites": [["K", "4a", 0, 0, 0], ["Sr", "4b", 0.5, 0.5, 0.5], ["Hg", "4c", 0.25, 0.25, 0.25], ["Sb", "4d", 0.75, 0.75, 0.75]], "relaxed_in": "r²SCAN+rVV10", "starting_structure": "a calculated one from the Alexandria database"}, "ground_state": {"method": "r²SCAN+rVV10", "program": "our DFT code", "energy_above_hull_meV_per_atom": 11, "magnetic_order": "none"}, "notes_on_the_results": {"notes": ["The highest energy at which K 3p holds most of the states is −14.25 eV, and the next band begins 5.75 eV above that.", "The rest of the states lies in shells that aren't named, such as most elements' outer s, or in no orbital, as between the atoms. At the conduction-band bottom it is so large that the named shells are a poor description. Most metals' empty p shells aren't projected on, so their neighbours' counts and shares take in part of that weight."]}, "run_times": {"this_property": ["Our DFT code, r²SCAN+rVV10 single point with density of states, 2 runs (4 atoms, 6×6×6 k-mesh, 12×12×12 k-mesh for the density of states): 18 to 23 s each on 4 vCPUs (Intel Xeon).", "Of these, the runs added for the analysis of the shells (methods run: r²SCAN+rVV10) used 92 vCPU-seconds.", "Of these, the runs added for the analysis of the band edges (methods run: r²SCAN+rVV10) used 72 vCPU-seconds.", "A calculation may also rest on runs that weren't added for it."]}}